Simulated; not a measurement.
{"formula": "C20H26N4O6", "space_group": "P-1", "property": "refractive index and optical absorption", "method": {"name": "r²SCAN+rVV10 by independent particles, moved to HSE06's gap, without excitons, local fields, phonons or spin–orbit coupling", "program": "dft", "known_error": "In our tests on three crystals of molecules or rare-gas atoms the refractive index was 6 to 9% too high, partly because their relaxed cells are denser than the measured ones."}, "notes": ["Local fields, which are strong in a molecule or a molecular ion, would lower the index most along its bonds, and can halve the birefringence, though they hardly changed a carbonate's.", "The onsets rest on HSE06's gap, which is too narrow in such crystals, and leave out excitons, which lower a real edge and so take back much of that error, or reverse it. In our two tests, that gap lay 0.3 and 0.4 eV above the measured edge of absorption.", "Coordinates of k are in the reciprocal axes of the conventional cell.", "The remaining notes are on the crystal's structure and ground state.", "In a crystal of molecules, the gap in r²SCAN+rVV10 was typically 35 to 45% narrower than by G₀W₀ in our tests."], "structure": {"cell": {"a": 4.867, "b": 9.964, "c": 10.482, "alpha": 89.85, "beta": 74.47, "gamma": 86.27}, "sites": [["C", "2i", 0.0089, 0.2576, 0.2845], ["C", "2i", 0.0721, 0.1391, 0.3455], ["C", "2i", 0.0978, 0.3781, 0.3218], ["C", "2i", 0.1598, 0.7525, 0.8155], ["C", "2i", 0.2168, 0.1411, 0.443], ["C", "2i", 0.2437, 0.3799, 0.4194], ["C", "2i", 0.302, 0.2621, 0.4811], ["C", "2i", 0.2908, 0.784, 0.2043], ["C", "2i", 0.4754, 0.329, 0.8481], ["C", "2i", 0.4856, 0.0497, 0.9463], ["H", "2i", 0.0407, 0.3817, 0.046], ["H", "2i", 0.0052, 0.0449, 0.3158], ["H", "2i", 0.0513, 0.4723, 0.2773], ["H", "2i", 0.0703, 0.8362, 0.8839], ["H", "2i", 0.0828, 0.7404, 0.2334], ["H", "2i", 0.0993, 0.9089, 0.0794], ["H", "2i", 0.2383, 0.542, 0.837], ["H", "2i", 0.3076, 0.6385, 0.953], ["H", "2i", 0.2635, 0.0478, 0.4889], ["H", "2i", 0.3117, 0.4747, 0.4465], ["H", "2i", 0.3806, 0.7725, 0.7663], ["H", "2i", 0.3297, 0.8286, 0.2925], ["H", "2i", 0.4119, 0.2658, 0.5582], ["O", "2i", 0.2623, 0.0666, 0.9119], ["O", "2i", 0.369, 0.3877, 0.7652], ["O", "2i", 0.4109, 0.357, 0.9706], ["N", "2i", 0.1656, 0.6298, 0.8949], ["N", "2i", 0.283, 0.8847, 0.1059]], "relaxed_in": "r²SCAN+rVV10", "starting_structure": "a measured one from the Crystallography Open Database"}, "values": {"refractive_index_at_long_wavelengths": 1.69, "electronic_permittivity": 2.84, "refractive_index_at_589_nm": 1.72, "refractive_index_at_589_nm_by_polarisation": {"at 51° from a": 1.58, "at 17° from b": 1.75, "at 32° from c": 1.81}, "birefringence_at_long_wavelengths": 0.217, "birefringence_at_589_nm": 0.237, "abbe_number": 31, "onset_of_direct_absorption_at_1_per_μm_eV": 4.57, "onset_above_band_gap_eV": 0.25, "onset_of_direct_absorption_at_10_per_μm_eV": 5.65, "direct_absorption_at_589_nm_per_μm": 0, "efficiency_of_an_ideal_solar_cell_0.5_μm_thick_by_direct_absorption_percent": 0.0}, "ground_state": {"method": "r²SCAN+rVV10", "program": "dft", "energy_above_hull_meV_per_atom": 137, "magnetic_order": "none"}, "notes_on_the_results": {"notes": ["Every transition is moved up by 0.95 eV, which makes the least direct gap 4.57 eV, as in HSE06. The band gap in HSE06 is 4.32 eV, and without phonons nothing is absorbed between the two.", "The transition across r²SCAN+rVV10's least direct gap, at the zone-boundary point k = (0, 0.5, −0.5), is weak: its Kane energy 2|p|²/m is 0.30 eV, as a mean over polarisations. The first transition at that point whose mean Kane energy is 1 eV or more lies 1.07 eV higher.", "Some polarisation reaches 1 per μm at 4.57 eV, and at 4.81 eV all of them do, a spread of 0.24 eV. The first polarisation lies at 26° from b and the last at 28° from a, 81° apart.", "Up to 12 eV, the mean ε₂, smoothed by 0.1 eV, has peaks of 0.47 at 5.0 eV, 4.7 at 6.2 eV, 2.2 at 7.8 eV and 1.1 at 8.7 eV.", "The remaining notes are on the crystal's structure and ground state.", "Its volume ends 8% smaller than in the measured structure from which it began. The calculation leaves out thermal and zero-point expansion."]}, "run_times": {"this_property": ["HSE06 single point with band energies (56 atoms, 12 k-points, bands at 5 k-points): 24 s on 16 vCPUs (AMD EPYC).", "r²SCAN+rVV10 single point with independent-particle optics (56 atoms, 40 k-points, 20-point k-mesh for the optics, 207 bands, k·p interpolation between the k-points): 33 s on 16 vCPUs (AMD EPYC).", "r²SCAN+rVV10 single point with independent-particle optics (56 atoms, 40 k-points, 1 k-point for the optics, 81 empty bands): 28 s on 16 vCPUs (AMD EPYC).", "Together these used 23 vCPU-minutes."]}}